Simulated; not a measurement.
{"formula": "C8H11FN6O7", "space_group": "Cc", "property": "refractive index and optical absorption", "method": {"name": "r²SCAN+rVV10 by independent particles, moved to HSE06's gap, without excitons, local fields, phonons or spin–orbit coupling", "program": "dft", "known_error": "In our tests on three crystals of molecules or rare-gas atoms the refractive index was 6 to 9% too high, partly because their relaxed cells are denser than the measured ones."}, "notes": ["Local fields, which are strong in a molecule or a molecular ion, would lower the index most along its bonds, and can halve the birefringence, though they hardly changed a carbonate's.", "The onsets rest on HSE06's gap, which is too narrow in such crystals, and leave out excitons, which lower a real edge and so take back much of that error, or reverse it. In our two tests, that gap lay 0.3 and 0.4 eV above the measured edge of absorption.", "Coordinates of k are in the reciprocal axes of the conventional cell.", "The remaining notes are on the crystal's structure and ground state.", "In a crystal of molecules, the gap in r²SCAN+rVV10 was typically 35 to 45% narrower than by G₀W₀ in our tests."], "caution": "Some of these results are doubtful; see the notes after them.", "values": {"refractive_index_at_long_wavelengths": 1.76, "electronic_permittivity": 3.11, "refractive_index_at_589_nm": 1.81, "refractive_index_at_589_nm_by_polarisation": {"at 21° from a": 1.47, "at 42° from c": 1.96, "along b": 1.97}, "birefringence_at_long_wavelengths": 0.435, "birefringence_at_589_nm": 0.493, "abbe_number": 19, "onset_of_direct_absorption_at_1_per_μm_eV": 3.63, "onset_above_band_gap_eV": 0.09, "onset_of_direct_absorption_at_10_per_μm_eV": 4.18, "direct_absorption_at_589_nm_per_μm": 0, "efficiency_of_an_ideal_solar_cell_0.5_μm_thick_by_direct_absorption_percent": 0.4}, "structure": {"cell": {"a": 9.589, "b": 27.719, "c": 4.686, "beta": 110.09}, "sites": [["C", "4a", 0, 0.0677, 0], ["C", "4a", 0.037, 0.152, 0.9634], ["C", "4a", 0.1004, 0.0682, 0.2846], ["C", "4a", 0.1232, 0.2845, 0.1992], ["C", "4a", 0.1481, 0.3316, 0.2979], ["C", "4a", 0.173, 0.112, 0.4128], ["C", "4a", 0.2439, 0.3413, 0.6057], ["C", "4a", 0.2868, 0.2539, 0.669], ["H", "4a", 0.0488, 0.2758, -0.0275], ["H", "4a", 0.1706, 0.2111, 0.3069], ["H", "4a", 0.224, 0.4423, 0.662], ["H", "4a", 0.2094, 0.4936, 0.5084], ["H", "4a", 0.3071, 0.0832, 0.82], ["H", "4a", 0.3135, 0.1465, 0.7749], ["H", "4a", 0.3841, 0.306, 0.9891], ["H", "4a", 0.3761, 0.0101, 0.1833], ["H", "4a", 0.3953, 0.3897, 0.1211], ["H", "4a", 0.4396, 0.4644, 0.3944], ["H", "4a", 0.5022, 0.0307, 0.0883], ["O", "4a", 0.1055, 0.4113, 0.1658], ["O", "4a", 0.21, 0.4766, 0.6929], ["O", "4a", 0.2746, 0.3808, 0.7356], ["O", "4a", 0.3495, 0.22, 0.8277], ["O", "4a", 0.3943, 0.0269, 0.0149], ["O", "4a", 0.4877, 0.1431, 0.3388], ["O", "4a", 0.5029, 0.3094, 0.3152], ["N", "4a", 0.0755, 0.369, 0.0887], ["N", "4a", 0.1361, 0.1523, 0.2465], ["N", "4a", 0.1899, 0.2478, 0.3748], ["N", "4a", 0.2709, 0.1137, 0.6922], ["N", "4a", 0.3066, 0.3006, 0.7673], ["N", "4a", 0.4706, 0.3907, 0.3388], ["F", "4a", 0.129, 0.0284, 0.4582]], "relaxed_in": "r²SCAN+rVV10", "starting_structure": "a measured one from the Crystallography Open Database"}, "ground_state": {"method": "r²SCAN+rVV10", "program": "dft", "energy_above_hull_meV_per_atom": 228, "magnetic_order": "none"}, "notes_on_the_results": {"notes": ["Every transition is moved up by 0.96 eV, which makes the least direct gap 3.56 eV, as in HSE06. The band gap in HSE06 is 3.54 eV, and without phonons nothing is absorbed between the two.", "The transition across r²SCAN+rVV10's least direct gap, at the zone-boundary point k = (0.5, 0.5, −0.5), is forbidden or nearly so: its Kane energy 2|p|²/m is under 0.01 eV. The first transition at that point whose mean Kane energy is 1 eV or more lies 1.18 eV higher.", "Some polarisation reaches 1 per μm at 3.59 eV, but from 3.74 to 4.12 eV none does, and only at 4.22 eV do they all. The first polarisation lies along b and the last at 22° from a, 90° apart. In between, the strongest absorption falls back to 0.00 per μm, at 3.94 eV.", "Up to 11 eV, the mean ε₂, smoothed by 0.1 eV, has 6 peaks, of which the lowest in energy and the most prominent are 3.3 at 4.4 eV, 2.9 at 5.6 eV, 1.9 at 6.4 eV and 1.6 at 8.0 eV.", "A weaker band lies below the main absorption, and the onset at 1 per μm may be either's.", "The remaining notes are on the crystal's structure and ground state.", "Its volume ends 8% smaller and its cell's a ends 6% shorter than in the measured structure from which it began. The calculation leaves out thermal and zero-point expansion."]}, "run_times": {"this_property": ["HSE06 single point with band energies (66 atoms, 20 k-points, bands at 5 k-points): 39 s on 32 vCPUs (AMD EPYC).", "r²SCAN+rVV10 single point with independent-particle optics (66 atoms, 36 k-points, 271 bands, k·p interpolation between the k-points): 77 s on 16 vCPUs (Intel Xeon).", "r²SCAN+rVV10 single point with independent-particle optics (66 atoms, 36 k-points, 1 k-point for the optics, 90 empty bands): 79 s on 16 vCPUs (Intel Xeon).", "Together these used 62 vCPU-minutes."]}}